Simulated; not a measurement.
{"formula": "Pd4GaBi", "space_group": "Pmna", "property": "electric field gradients and quadrupole couplings", "method": {"name": "r²SCAN", "program": "our DFT code", "known_error": "In our tests on 74 crystals, 83 quadrupole couplings of various elements lay typically 10% from the measured ones, and within 25% four times in five, though small ones can be far off."}, "notes": ["The gradients are for atoms at rest. Vzz is the tensor's principal value of largest size. A coupling is the size of eQVzz/h, for the isotope's tabulated quadrupole moment Q (Stone, IAEA, INDC(NDS)-0833, 2021, and for Bi arXiv:2503.19488). A site's number counts its element's sites in the structure's order. The gradients are calculated with harder PAW data than usual, which can change the gradients at elements other than Bi by about a tenth.", "Spin–orbit coupling is left out, which can move the gradients at and beside Bi. In our tests it moved some heavy elements' by next to nothing, and Bi's in Bi₂Se₃ by over half."], "caution": "Some of these results are doubtful; see the notes after them.", "values": {"sites": {"Pd1": {"Vzz_1e21_V_per_m2": 4.08, "asymmetry": 0.77, "isotope": "105Pd", "quadrupole_coupling_size_MHz": 65.2, "highest_NQR_line_MHz": 17.9}, "Pd2": {"Vzz_1e21_V_per_m2": 4.89, "asymmetry": 0.2, "isotope": "105Pd", "quadrupole_coupling_size_MHz": 78.0, "highest_NQR_line_MHz": 23.2}, "Ga": {"Vzz_1e21_V_per_m2": -9.22, "asymmetry": 0.55, "isotope": "69Ga", "quadrupole_coupling_size_MHz": 38.1, "highest_NQR_line_MHz": 20.0}, "Bi": {"Vzz_1e21_V_per_m2": 35.2, "asymmetry": 0.65, "Vzz_axis": "at 62° to its shortest bond (to Pd)", "isotope": "209Bi", "quadrupole_coupling_size_MHz": 359, "highest_NQR_line_MHz": 57.8}}}, "structure": {"cell": {"a": 4.636, "b": 8.199, "c": 5.45}, "sites": [["Pd", "4h", 0, 0.1536, 0.3985], ["Pd", "4h", 0, 0.3015, 0.9152], ["Ga", "2a", 0, 0, 0], ["Bi", "2c", 0.5, 0.5, 0]], "relaxed_in": "r²SCAN", "starting_structure": "a calculated one from the Alexandria database"}, "ground_state": {"method": "r²SCAN", "program": "our DFT code", "energy_above_hull_meV_per_atom": 96, "magnetic_order": "none"}, "notes_on_the_results": {"notes": ["By Löwdin's projections, Bi's p orbital along the axis of Vzz holds 0.95 electrons, and the two across it 1.08 each on average. These counts move charge from anions to cations, so they compare only between sites with like neighbours, and to about 0.03 electron. In our tests an imbalance of under 0.2 electron followed the gradient poorly.", "The gradient at Pd1 and Pd2 is what is left of large parts that cancel. In our repeats of gradients over 0.3 × 10²¹ V/m² that passed our other checks, our DFT code's and VASP's sizes differed by over a quarter at 3 of 36 sites of Pd and 12 of 55 of Pt.", "At Pd1, Pd2 and Ga, a coarser mesh of k-points may change the gradient by up to a quarter, or by 0.04 × 10²¹ V/m² where it is small."]}, "run_times": {"this_property": ["Our DFT code, r²SCAN single point with electric field gradients, 2 runs (12 atoms, 800 eV cutoff): 44 s (432 k-points) and 86 s (924 k-points) on 16 vCPUs (Intel Xeon).", "Our DFT code, r²SCAN single point (12 atoms, 432 k-points): 20 s on 16 vCPUs (Intel Xeon).", "Together these used 40 vCPU-minutes."]}}